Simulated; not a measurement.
{"formula": "SiC", "crystal": "3C-SiC", "space_group": "F-43m", "property": "how much a point defect lowers the lattice thermal conductivity", "of": {"defect": "Au between the atoms", "charge": 1, "unpaired_electrons": 0, "masses_amu": {"Au": 197.0}, "1e20_per_cm3_as_percent_of_the_atoms": 0.1}, "series": ["Defects between the atoms in 3C-SiC, at a charge of +1, as scatterers of heat", "Au between the atoms in 3C-SiC, at each charge, as a scatterer of heat", "Au between the atoms in different crystals, at a charge of +1, as a scatterer of heat"], "method": {"programs": "VASP 6.6.1 for the forces, phono3py 4.13 for three-phonon scattering and the Boltzmann equation, FourPhonon 1.3 for four-phonon scattering, and our own scripts for the sum over the three lowest branches, isotope scattering (by Tamura's formula), relaxations, force constants and T-matrix", "steps": ["The defect's spin and starting structure were taken from a separate search of ours in VASP, among several structures. By that search's energies in r²SCAN, set against HSE06's band edges, this is its stable charge for Fermi levels from 0.79 to 2.19 eV above the valence-band top, in a gap of 2.23 eV.", "It was relaxed in r²SCAN in supercells of 64 and 216 sites, and from r²SCAN's structure in HSE06 and in PBEsol in 64, each at that method's own lattice constants, in a uniform background charge. Since one k-point can distort a defect in the small supercell, r²SCAN relaxed it there with 4 symmetric ones, and the force that one alone then leaves was taken out of the other two methods' relaxations. Its distances and stretching constants are given for the large supercell in r²SCAN, and for the small one in the other two.", "In each of those, force constants were calculated for the guest and its first neighbours, and for any far-moved or spin-bearing atoms and their neighbours, by moves of ±0.02 Å, with symmetry used for equivalent atoms. In r²SCAN's small supercell that was done for the nearest 22 atoms, out to about the second neighbours, and every method takes the outer ones' part from there. HSE06 and PBEsol take the change from the small supercell to the large one from r²SCAN. Further out, to about 8 Å, the change in the force constants comes from the defect's strain and the pure crystal's third-order constants.", "Each phonon's rate of scattering is the T-matrix's, which holds to all orders for one defect in an endless crystal (after Mingo and others, 2010). It's averaged over the defect's orientations, multiplied by the concentration, and added to the phonon's other rates. A rate that is given for a frequency is a weighted mean over the phonons within about 12% of it, each scaled to it as the fourth power (or within about 20% and as the square, for the pure crystal's). So near a sharp resonance it can be far from the rate at that very frequency. Mass and bonds interfere, so their separate parts don't add up to the whole. A resonance here is a frequency at which one scattering channel's phase shift rises through an odd multiple of π/2, where that channel scatters as strongly as it can. It may be sharp or very broad, and is counted only if the shift goes on by at least 0.1π before it falls back. The shifts are found with the crystal's spectrum smoothed over about 0.2% of its highest frequency, so a resonance that needs a sharper feature of that spectrum, such as a flat band's edge, isn't counted. In 200 tests on coarser grids of frequencies and wavevectors, 96% gave the same result within 3%. In the others the lowest resonance moved by up to 60%, or was found on only one grid.", "The pure crystal was relaxed in each method, at 0 K and with no thermal expansion. HSE06's was relaxed in r²SCAN with the hybrid's change in the forces and stress added, as found in a supercell of 64 atoms.", "Its harmonic force constants come from moving each atom by ±0.02 Å, in r²SCAN in a supercell of 216 atoms. HSE06's and PBEsol's are those, plus the method's own difference from r²SCAN in 64 atoms. Each supercell has one k-point, away from Γ, and a cutoff of 420 eV. The dipoles' long-range part has VASP's Born charges in PBEsol, and the electronic permittivity in r²SCAN from our DFT code. It's multiplied by 1.02 in HSE06 and 0.92 in PBEsol, as fitted to their distant force constants.", "Its third- and fourth-order constants were fitted to the forces in small, randomly shaken supercells, in r²SCAN and in PBEsol. HSE06 has no fit of its own. It takes r²SCAN's, with the third order multiplied by 1.02, the ratio of the two methods' cubic forces in one shaken supercell.", "The conductivity is the lattice's alone, with three-phonon, four-phonon and natural isotope scattering, and is a mean over directions unless one is named. Relaxation times were summed over a mesh of 29,791 wavevectors, except in the three lowest branches, which our own script summed over 6,000 distinct ones that crowd towards Γ. There the three- and four-phonon rates are interpolated, with the three-phonon ones near Γ calculated on meshes two and four times as fine. For longer waves than were calculated, both are taken to fall as the square of the frequency. What the full solution of the Boltzmann equation adds to the relaxation times' result was taken from a mesh of 9,261 wavevectors, and the tunnelling between branches was added."], "known_error": "This method missed our pass mark against measurements at 300 K. For 11 impurities that give few free carriers, r²SCAN's added thermal resistivity is typically off by a factor of 1.6, either way, where the mark was 1.5. The worst three are off by 2.5 to 3, and the conductivity itself typically by 22%. Of 21 pairs of their samples that differ clearly, 15 are in the right order. A twelfth impurity gave no result. No interstitial is in that check. It's much worse for dopants that give free carriers. For five in Si, 3C-SiC and GaN, the measured added resistivity is typically four times r²SCAN's, and can be far more, probably because the carriers' own scattering is left out. So these values aren't those of a crystal with that many free carriers. The change in the force constants is cut off beyond the nearest atoms, in every method alike. Against r²SCAN's own forces for a frozen sound wave, on ten dopants, that put the bonds' part of the scattering off by about 10% in the middle of the acoustic band, and by a typical factor of 1.5 (2.7 at worst) at the lowest frequencies tested, either way. Against published calculations of 12 defects, r²SCAN's added resistivity is within 40% for nine. For three shallow dopants it's about two to four times smaller than theirs, which we haven't explained."}, "results": {"r²SCAN": {"mean_conductivity_at_300_K_without_free_carriers_W_per_m_K": {"pure": 477, "1e17 per cm³": 471, "1e18 per cm³": 439, "1e19 per cm³": 317, "1e20 per cm³": 115, "1e21 per cm³": 24.1}, "defects_per_cm3_that_lower_it_by": {"a tenth": 1.4e+18, "half": 2.4e+19}, "with_1e20_defects_per_cm3": {"fall_at_300_K_percent": 76, "added_thermal_resistivity_at_300_K_m_K_per_kW": 6.6, "conductivity_at_300_K_with_part_of_the_scattering_W_per_m_K": {"the change of the bonds alone, as if the guest had no mass": 242}, "other_conductivities_W_per_m_K": {"at 200 K": {"pure": 921, "with_defects": 135}, "at 400 K": {"pure": 317, "with_defects": 101}, "at 600 K": {"pure": 190, "with_defects": 81.0}, "with boundaries that limit free paths to 20 nm, at 300 K": {"pure": 37.9, "with_defects": 26.0}, "with boundaries that limit free paths to 100 nm, at 300 K": {"pure": 115, "with_defects": 51.8}, "with boundaries that limit free paths to 1000 nm, at 300 K": {"pure": 282, "with_defects": 77.6}}, "below_which_half_of_the_heat_is_carried_by_relaxation_times_at_300_K": {"frequency_THz": {"pure": 5.7}, "free_path_nm": {"pure": 470}}, "mean_scattering_rates_of_phonons_at_300_K_per_ns": {"2 THz": {"by_the_defects": 98, "by_their_bonds_alone": 0.12, "in_the_pure_crystal": 1.9}, "3 THz": {"by_the_defects": 430, "by_their_bonds_alone": 0.74, "in_the_pure_crystal": 9.2}, "4 THz": {"by_the_defects": 93, "in_the_pure_crystal": 8.1}, "6 THz": {"by_the_defects": 47, "by_their_bonds_alone": 42, "in_the_pure_crystal": 25}, "8 THz": {"by_the_defects": 150, "by_their_bonds_alone": 160, "in_the_pure_crystal": 28}, "12 THz": {"by_the_defects": 210, "by_their_bonds_alone": 200, "in_the_pure_crystal": 100}}}, "lowest_resonance": {"frequency_THz": 2.2}, "the_guest's_neighbours": [{"to": "2 C", "distance_Å": 2.05, "stretching_constant_eV_per_Å2": 13.8}, {"to": "1 Si", "distance_Å": 2.25, "stretching_constant_eV_per_Å2": 12.2}, {"to": "2 C", "distance_Å": 2.43, "stretching_constant_eV_per_Å2": 2.5}], "principal_stiffnesses_against_moving_that_atom_alone_eV_per_Å2": {"Au": [4.8, 18.9, 26.5]}}, "HSE06": {"mean_conductivity_at_300_K_without_free_carriers_W_per_m_K": {"pure": 517, "1e17 per cm³": 511, "1e18 per cm³": 475, "1e19 per cm³": 338, "1e20 per cm³": 119, "1e21 per cm³": 24.8}, "defects_per_cm3_that_lower_it_by": {"a tenth": 1.3e+18, "half": 2.2e+19}, "with_1e20_defects_per_cm3": {"fall_at_300_K_percent": 77, "added_thermal_resistivity_at_300_K_m_K_per_kW": 6.5, "conductivity_at_300_K_with_part_of_the_scattering_W_per_m_K": {"the change of the bonds alone, as if the guest had no mass": 253}, "other_conductivities_W_per_m_K": {"at 200 K": {"pure": 986, "with_defects": 138}, "at 400 K": {"pure": 344, "with_defects": 105}, "at 600 K": {"pure": 207, "with_defects": 85.1}, "with boundaries that limit free paths to 20 nm, at 300 K": {"pure": 39.1, "with_defects": 26.7}, "with boundaries that limit free paths to 100 nm, at 300 K": {"pure": 121, "with_defects": 53.3}, "with boundaries that limit free paths to 1000 nm, at 300 K": {"pure": 305, "with_defects": 80.2}}, "below_which_half_of_the_heat_is_carried_by_relaxation_times_at_300_K": {"frequency_THz": {"pure": 5.8}, "free_path_nm": {"pure": 510}}, "mean_scattering_rates_of_phonons_at_300_K_per_ns": {"2 THz": {"by_the_defects": 68, "by_their_bonds_alone": 0.11, "in_the_pure_crystal": 1.9}, "3 THz": {"by_the_defects": 560, "by_their_bonds_alone": 0.74, "in_the_pure_crystal": 8.5}, "4 THz": {"by_the_defects": 95, "in_the_pure_crystal": 7.4}, "6 THz": {"by_the_defects": 48, "by_their_bonds_alone": 40, "in_the_pure_crystal": 22}, "8 THz": {"by_the_defects": 150, "by_their_bonds_alone": 170, "in_the_pure_crystal": 28}, "12 THz": {"by_the_defects": 210, "by_their_bonds_alone": 210, "in_the_pure_crystal": 91}}}, "lowest_resonance": {"frequency_THz": 2.2}, "the_guest's_neighbours": [{"to": "2 C", "distance_Å": 2.05, "stretching_constant_eV_per_Å2": 14.6}, {"to": "1 Si", "distance_Å": 2.25, "stretching_constant_eV_per_Å2": 11.9}, {"to": "2 C"}], "principal_stiffnesses_against_moving_that_atom_alone_eV_per_Å2": {"Au": [4.9, 18.9, 26.8]}}, "PBEsol": {"mean_conductivity_at_300_K_without_free_carriers_W_per_m_K": {"pure": 463, "1e17 per cm³": 458, "1e18 per cm³": 427, "1e19 per cm³": 306, "1e20 per cm³": 108, "1e21 per cm³": 23.0}, "defects_per_cm3_that_lower_it_by": {"a tenth": 1.4e+18, "half": 2.3e+19}, "with_1e20_defects_per_cm3": {"fall_at_300_K_percent": 77, "added_thermal_resistivity_at_300_K_m_K_per_kW": 7.1, "conductivity_at_300_K_with_part_of_the_scattering_W_per_m_K": {"the change of the bonds alone, as if the guest had no mass": 223}, "other_conductivities_W_per_m_K": {"at 200 K": {"pure": 892, "with_defects": 127}, "at 400 K": {"pure": 306, "with_defects": 95.0}, "at 600 K": {"pure": 182, "with_defects": 76.5}, "with boundaries that limit free paths to 20 nm, at 300 K": {"pure": 37.5, "with_defects": 25.4}, "with boundaries that limit free paths to 100 nm, at 300 K": {"pure": 113, "with_defects": 50.0}, "with boundaries that limit free paths to 1000 nm, at 300 K": {"pure": 279, "with_defects": 74.2}}, "below_which_half_of_the_heat_is_carried_by_relaxation_times_at_300_K": {"frequency_THz": {"pure": 5.5}, "free_path_nm": {"pure": 510}}, "mean_scattering_rates_of_phonons_at_300_K_per_ns": {"2 THz": {"by_the_defects": 260, "by_their_bonds_alone": 0.15, "in_the_pure_crystal": 2.6}, "3 THz": {"by_the_defects": 460, "by_their_bonds_alone": 0.99, "in_the_pure_crystal": 8.7}, "4 THz": {"by_the_defects": 67, "by_their_bonds_alone": 4.5, "in_the_pure_crystal": 7.2}, "6 THz": {"by_the_defects": 63, "by_their_bonds_alone": 72, "in_the_pure_crystal": 25}, "8 THz": {"by_the_defects": 170, "by_their_bonds_alone": 170, "in_the_pure_crystal": 32}, "12 THz": {"by_the_defects": 220, "by_their_bonds_alone": 210, "in_the_pure_crystal": 100}}}, "lowest_resonance": {"frequency_THz": 2.1}, "the_guest's_neighbours": [{"to": "2 C", "distance_Å": 2.04, "stretching_constant_eV_per_Å2": 14.1}, {"to": "1 Si", "distance_Å": 2.26, "stretching_constant_eV_per_Å2": 12.2}, {"to": "2 C"}], "principal_stiffnesses_against_moving_that_atom_alone_eV_per_Å2": {"Au": [4.3, 18.8, 26.1]}}}, "structure": {"host": {"cell_in_Å": {"r²SCAN": {"a": 4.354}, "HSE06": {"a": 4.344}, "PBEsol": {"a": 4.358}}, "sites_in_r²SCAN": [["Si", "4a", 0.0, 0.0, 0.0], ["C", "4c", 0.25, 0.25, 0.25]], "starting_structure": "a measured one from the Crystallography Open Database"}, "the_guest's_place_in_r²SCAN_as_fractions_of_the_cell": [0.0, 0.578, 0.5], "nearby_atoms_in_r²SCAN_in_Å_from_the_guest_with_x_along_a_and_y_in_the_plane_of_a_and_b": [["Au", 0.0, 0.0, 0.0], ["C", 1.29, 0.94, 1.29], ["C", -1.29, 0.94, -1.29], ["Si", 0.0, -2.25, 0.0], ["C", -1.24, -1.68, 1.24], ["C", 1.24, -1.68, -1.24], ["Si", 0.03, 1.88, 2.2], ["Si", -2.2, 1.88, -0.03], ["Si", 2.2, 1.88, 0.03], ["Si", -0.03, 1.88, -2.2], ["Si", -2.18, -0.33, 2.18], ["Si", 2.18, -0.33, -2.18], ["Si", 2.21, -0.32, 2.21], ["Si", -2.21, -0.32, -2.21], ["C", -1.09, 2.94, 1.09], ["C", 1.09, 2.94, -1.09]]}, "notes": {"on all the methods": ["These values are for this defect alone, spread at random, with no clusters or precipitates. The higher concentrations may be far more than the crystal can dissolve.", "A charged defect comes with free carriers or with other defects that balance its charge, and their own scattering is left out, as is any heat that carriers conduct. For a shallow dopant, the free carriers can scatter more than the dopant does.", "The charge's pull on the ions is included only within the supercell. In 16 tests in r²SCAN, carrying it on to 11 Å by Coulomb's law typically raised the added resistivity by about 10% (from −4 to +21%), so it's probably a little low here, unless other charges screen that pull. The rates at the lowest frequencies typically rose by half, and at most nearly threefold, while some others fell. In 56 more tests it moved the lowest resonance by over 10% in about a tenth, and at most by a factor of two.", "Spin–orbit coupling is left out.", "In r²SCAN, the added resistivity at 1e20 per cm³ changes by 8.9% without the finest mesh of wavevectors, by relaxation times, and by 4% if the second neighbours' own force constants come from the strain alone.", "In the small supercell, one k-point leaves a force of up to 0.15 eV/Å in r²SCAN on the structure that was relaxed with several. So the defect feels its periodic images strongly there, and the other methods' differences from r²SCAN are less sure.", "The pure crystal's own force constants and scattering rates were calculated once beforehand, in 93 core-hours, which the runs below leave out.", "VASP prints its BRMIX warning once in a charged cell's first, rough run, since that starts from neutral atoms' density. That one is harmless."], "on PBEsol": ["Left free, it lost some of the symmetry of r²SCAN's structure in the small supercell, but gained under 1 meV by that. The single k-point lacks that symmetry too and is the likely cause, so it was relaxed again with the symmetry held, and that is the structure used."]}, "run_times": ["r²SCAN relaxation in VASP, 2 runs (65 to 217 atoms): 419 to 1,458 s each on 32 vCPUs (AMD EPYC, Intel Xeon).", "r²SCAN relaxation in VASP (65 atoms): 39 s on 16 vCPUs (AMD EPYC).", "r²SCAN force constants in VASP (65 atoms): 1,061 s on 16 vCPUs (AMD EPYC).", "the change in the force constants, and the supercell's stability, 8 runs: 1 to 3 s each on 4 vCPUs (AMD EPYC).", "r²SCAN force constants in VASP, 5 runs (217 atoms): 760 to 1,085 s each on 32 vCPUs (AMD EPYC, Intel Xeon).", "the T-matrix, and the Boltzmann equation in phono3py, 3 runs: 290 to 408 s each on 16 vCPUs (AMD EPYC, Intel Xeon).", "the scattering's phase shifts, for any resonances, 3 runs: 64 to 76 s each on 16 vCPUs (AMD EPYC, Intel Xeon).", "HSE06 relaxation in VASP (65 atoms): 274 s on 16 vCPUs (AMD EPYC).", "HSE06 force constants in VASP (65 atoms): 1,727 s on 16 vCPUs (AMD EPYC).", "PBEsol relaxation in VASP, 2 runs (65 atoms): 71 to 79 s each on 16 vCPUs (AMD EPYC).", "PBEsol force constants in VASP (65 atoms): 377 s on 16 vCPUs (AMD EPYC)."]}